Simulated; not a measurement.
{"formula": "Sr2ZnP2", "space_group": "Cmc2_1", "property": "Pockels effect", "method": {"name": "r²SCAN perturbation theory for χ⁽²⁾, the Raman tensors and the Born charges, and r²SCAN+rVV10 finite displacements for the vibrations at Γ, in a clamped cell at 0 K and at low optical frequency", "program": "The DFT code, with our own scripts for combining those by Veithen, Gonze and Ghosez's formula", "known_error": "In our tests on three crystals whose gaps in r²SCAN are under 1.5 eV, CdSe's r was 0.9 times the measured one, GaAs's 1.4 times, and CuCl's had the wrong sign."}, "notes": ["r is in Voigt's notation, with x, y and z along a, b and c. Symmetry gives the entries that aren't listed, and all change sign in the inverted crystal.", "Each largest value is over all polarisations of the light and directions of the field. The field's sense, which isn't given, is the one that makes r positive, and its parts' signs follow that.", "A field E changes the refractive index n by −n³rE/2.", "The remaining notes are on the crystal's structure and ground state.", "The gap in r²SCAN+rVV10 is typically 20 to 30% too narrow, by our tests."], "structure": {"cell": {"a": 4.197, "b": 16.093, "c": 7.395}, "sites": [["Sr", "4a", 0, 0.0348, 0], ["Sr", "4a", 0, 0.2064, 0.3281], ["Zn", "4a", 0, 0.4054, 0.1412], ["P", "4a", 0, 0.165, 0.7215], ["P", "4a", 0, 0.4385, 0.7982]], "relaxed_in": "r²SCAN+rVV10", "starting_structure": "a calculated one from the Alexandria database"}, "values": {"largest_r_pm_per_V": 0.88, "largest_n3r_pm_per_V": 21.5, "largest_n3r_over_the_permittivity_along_the_field_pm_per_V": 1.19, "of_the_largest_r": {"light_polarised": "along a", "field": "along c", "electrons_part_pm_per_V": 0.03, "ions_part_pm_per_V": 0.85, "clamped_permittivity_along_the_field": 18.1, "vibrations_that_give_most": [{"frequency_cm-1": 68, "part_pm_per_V": 0.58, "kinetic_energy": "82% on Zn and 12% on Sr"}, {"frequency_cm-1": 221, "part_pm_per_V": -0.4, "kinetic_energy": "73% on P and 17% on Sr"}]}, "r_pm_per_V": {"r13": 0.88, "r23": 0.85, "r42": -0.58, "r33": -0.53, "r51": 0.13}, "electrons_parts_pm_per_V": {"r13": 0.03, "r23": -0.42, "r42": -0.4, "r33": 0.59, "r51": 0.03}, "ions_parts_pm_per_V": {"r13": 0.85, "r23": 1.26, "r42": -0.19, "r33": -1.12, "r51": 0.09}, "refractive_indices_for_light_polarised": {"along a": 2.9, "along b": 2.823, "along c": 2.898}}, "ground_state": {"method": "r²SCAN+rVV10", "program": "dft", "energy_above_hull_meV_per_atom": 0, "magnetic_order": "none"}, "notes_on_the_results": {"notes": ["The electrons' response keeps r²SCAN's own gap, which is about 1.2 eV on its k-mesh, though a mesh can miss the band edges. The cell is clamped, as above its acoustic resonances, so the part that a piezoelectric strain adds is left out.", "The product n³r is largest for about the same light and field as r.", "The ratio of n³r to the clamped permittivity along the field is largest for about the same light and field as r."]}, "run_times": {"this_property": ["r²SCAN DFPT Raman tensors and χ⁽²⁾ with their ground state (10 atoms, 108 k-points, 847-point k-mesh for the density and further k-points of its own for the field's response): 6.3 min on 16 vCPUs (AMD EPYC).", "r²SCAN+rVV10 finite-difference Γ-point phonons with their ground state (10 atoms, 120 k-points): 73 s on 16 vCPUs (AMD EPYC).", "r²SCAN DFPT permittivity and Born charges with their ground state (10 atoms, 120 k-points, 540-point k-mesh for the density and further k-points of its own for the field's response): 64 s on 16 vCPUs (AMD EPYC).", "Together these used 2.3 vCPU-hours."]}}